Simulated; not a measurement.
{"film": "amorphous In–Ga oxide (In:Ga = 2:1)", "defect": "an oxygen vacancy", "method": "Plane-wave PAW DFT in VASP 6.6.1, with the potentials In_d, Ga_d_GW, Zn, O and H, at 450 eV, in a periodic amorphous cell of about 72 metal atoms, made self-consistent at the one k-point (¼, ¼, ¼). Each run begins with a rough one in PBEsol, which in a charged cell gives a BRMIX warning, as it starts from neutral atoms. Every run is a single point at a structure that r²SCAN relaxed in our DFT code, in a cell that a learned potential had quenched. A defect's structure is a minimum from a search about one site. It needn't be the lowest there, nor its charge the stable one. The cell has one defect for about 100 O, and a uniform background cancels any charge. Its O are matched to the perfect film's by the least movement, which also names any vacant site, and a distance from the defect is from the nearest of that site and its H. r²SCAN and LAK are meta-GGAs, and HSE06 is a screened hybrid. A quadrupole coupling, as NMR sees it, is C_Q = eQV_zz/h, where V_zz is the largest principal value in size of the electric field gradient at the nucleus, with the atoms at rest and no spin. η is that tensor's asymmetry, from 0 to 1, and near 1 the sign of C_Q means little. Q is 2.85783 for ²H, −25.58 for ¹⁷O, 772 for ¹¹⁵In, 107 for ⁷¹Ga and 122 for ⁶⁷Zn, in mb (Pyykkö, Mol. Phys. 116, 1328, 2018), the last good to 8%. The cores are frozen, so their polarisation is left out. The atoms described are any H, any hydroxyl's O, the nearest metal to any H on metal and, where electrons are trapped, the nearby metal or pair of metals whose spheres gain most s electrons in r²SCAN. Beside an H, those must also match the metals that hold the electrons in our DFT code. If that leaves no O or no metal, the most changed one is added, which is that within 4 Å whose 1s level the defect moves most, up or down. In, Ga and Zn count as bonded to O within 2.65, 2.35 and 2.5 Å, and to H within 2.45, 2.2 and 2.25, and H to O within 1.3.", "film's_making": "The film is modelled by 8 cubic, periodic and stoichiometric cells of 180 atoms, with no surface and no hydrogen of their own. A learned potential cooled each from a melt, at 10 K/ps from 1,900 to 700 K, at no pressure. r²SCAN relaxed the cells to zero pressure, though a cube keeps a shear stress of about 1 GPa, and aged them: it put a vacancy (neutral, and +2) or a proton at each O, or a hydride beside each metal atom, relaxed, undid that and relaxed again, and kept any form that was over 0.04 eV lower with no O–O or metal–metal bond. A wider search can still find lower ones. A sputtered or ALD film isn't made so, and its structure may differ.", "known_errors": "Against PySCF's r²SCAN with all electrons in 11 small molecules, the gradients at In, Ga and Zn were on average 10 to 12% too small with the usual potentials, and 2 to 4% with semicore ones, which free the next s and p shells. With either they were about 4% too small at O, and 3% too large at H. In four cells of amorphous InGaZnO₄, semicore potentials raised In's by 10%, Ga's by 9% and Zn's by 4%. No value here is corrected for that. In five defects' cells with the usual potentials, a cutoff of 600 eV or four k-points moved an element's in r²SCAN by under 1% on average. No larger cell was tried, and no second code has repeated a film.", "lab_check": "Against seven measured couplings of Zn, Ga and O in crystalline oxides and hydroxides, r²SCAN's median miss was 20%, which misses our bar of 15%, LAK's 20% and HSE06's 18%. r²SCAN's were 20 to 26% too small at three Ga, 43% at the one Zn, and up to 17% too large at three O. With semicore potentials, which we tried afterwards, its median miss was 18%. We found none at In or H, or in a film.", "series": "Quadrupole couplings: oxygen vacancies in amorphous In–Ga oxide (In:Ga = 2:1)", "cell": {"name": "cell 1, site 159", "atoms_with_no_defect": "In48 Ga24 O108", "side_Å": 13.25, "film's_density_g/cm³": 6.44}, "charge": "+2", "metals_about_the_vacant_site_in_the_perfect_film": "In3Ga", "atoms_within_4_Å_of_the_defect_or_described_below,_by_their_numbers_in_this_cell,_xyz_in_Å": "the vacant site: 0.00 0.00 0.00; O 105: 1.13 -0.47 1.17; O 176: -1.11 1.27 -0.52; In 9: -0.72 1.27 1.52; Ga 69: 0.65 -2.01 0.19; O 121: -1.04 -2.05 -0.50; In 25: -1.73 -0.28 -1.62; In 34: 2.33 1.25 0.60; O 128: -0.12 -0.26 -2.99; O 110: 1.29 2.69 -0.61; O 130: 1.85 -2.11 -1.20; Ga 63: -0.47 2.92 -1.08; O 86: 1.08 1.90 2.29; O 75: -2.21 0.33 2.50; Ga 71: 1.11 -1.59 -2.84; Ga 56: 1.55 -1.07 2.96; O 171: -0.98 3.33 0.91; O 126: -3.62 -0.03 -0.40; O 150: -0.15 -1.84 3.15; O 157: 0.98 -3.44 1.33; O 72: 3.55 1.24 -1.09", "nuclei": [{"nucleus": "¹⁷O of atom 105", "is": "the most changed O within 4 Å", "neighbours_(and_how_many_O_each_metal_has)": "Ga at 1.89 Å (4 O), Ga at 1.93 Å (4 O), In at 2.17 Å (5 O), In at 2.56 Å (5 O)", "from_the_defect_Å": 1.69, "in_the_perfect_film": "Ga at 1.81 Å (4 O), Ga at 1.96 Å (5 O), In at 2.08 Å (6 O)", "moved_from_there_Å": 1.01, "in_the_perfect_film_in_r²SCAN": {"C_Q_MHz": 4.86, "η": 0.33}, "C_Q_MHz": {"r²SCAN": 3.34, "LAK": 3.11, "HSE06": 3.49}, "η": {"r²SCAN": 0.32, "LAK": 0.35, "HSE06": 0.29}}, {"nucleus": "⁷¹Ga of atom 69", "is": "the most changed metal within 4 Å", "neighbours": "O at 1.83, 1.83, 1.85 and 1.89 Å; nearest metal Ga at 3.06 Å", "from_the_defect_Å": 2.13, "in_the_perfect_film": "O at 1.87, 1.94, 1.95, 1.96 and 1.96 Å; nearest metal Ga at 3.05 Å", "moved_from_there_Å": 0.21, "in_the_perfect_film_in_r²SCAN": {"C_Q_MHz": 12.2, "η": 0.38}, "C_Q_MHz": {"r²SCAN": -9.0, "LAK": -9.1, "HSE06": -9.4}, "η": {"r²SCAN": 0.97, "LAK": 0.95, "HSE06": 0.97}}], "other_atoms_within_4_Å": {"columns": "the atom (and its neighbours), its distance from the defect in Å, C_Q in MHz in the perfect film in r²SCAN, the same here in r²SCAN, LAK and HSE06, and η here in r²SCAN", "rows": ["O 176 (In2Ga, was In3Ga) 1.77 3.04 4.94 4.54 5.21 0.45", "In 9 (5 O) 2.11 183 342 340 360 0.41", "O 121 (In3Ga) 2.35 -2.79 -3.25 -3.06 -3.42 0.84", "In 25 (6 O, was 7 O) 2.39 130 -208 -207 -216 0.35", "In 34 (5 O, was 6 O) 2.71 -202 250 245 263 0.62", "O 128 (In2Ga) 3.00 5.18 4.75 4.27 5.08 0.33", "O 110 (In2Ga) 3.04 4.34 4.33 4.02 4.60 0.42", "O 130 (InGa2) 3.05 4.32 3.99 3.69 4.18 0.44", "Ga 63 (5 O) 3.15 24.3 -22.6 -22.7 -23.4 0.64", "O 86 (In4) 3.17 -1.52 2.04 1.97 2.10 0.62", "O 75 (In3Ga) 3.35 -2.63 -2.93 -2.71 -3.11 0.79", "Ga 71 (4 O) 3.44 25.9 28.2 28.1 29.1 0.10", "Ga 56 (4 O) 3.51 -24.0 23.8 23.8 24.5 0.28", "O 171 (In2Ga2) 3.59 3.30 -2.82 -2.74 -2.88 0.70", "O 126 (In4) 3.64 1.97 2.77 2.59 2.94 0.53", "O 150 (Ga3) 3.65 5.32 5.84 5.51 6.01 0.75", "O 157 (InGa3) 3.82 -1.87 -2.71 -2.59 -2.83 0.66", "O 72 (In3Ga) 3.92 1.63 -1.31 -1.28 -1.35 0.42"]}, "run_times": ["r²SCAN ground state, with core levels and field gradients, in VASP, 2 runs (179 to 180 atoms): 766 to 1,201 s each on 16 vCPUs (AMD EPYC).", "LAK ground state, with core levels and field gradients, in VASP (179 atoms): 985 s on 16 vCPUs (AMD EPYC).", "HSE06 ground state, with core levels and field gradients, in VASP (179 atoms): 3,217 s on 16 vCPUs (AMD EPYC)."]}